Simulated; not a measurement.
{"formula": "CaP", "space_group": "P-6m2", "property": "electric field gradients and quadrupole couplings", "method": {"name": "r²SCAN", "program": "dft", "known_error": "In our tests on 74 crystals, 83 quadrupole couplings of various elements lay typically 10% from the measured ones, and within 25% four times in five, though small ones can be far off."}, "notes": ["The gradients are for atoms at rest. Vzz is the tensor's principal value of largest size. A coupling is the size of eQVzz/h, for the isotope's tabulated quadrupole moment Q (Stone, IAEA, INDC(NDS)-0833, 2021). A site's number counts its element's sites in the structure's order."], "structure": {"cell": {"a": 4.469, "c": 5.609}, "sites": [["Ca", "1a", 0, 0, 0], ["Ca", "1d", "1/3", "2/3", 0.5], ["P", "2i", "2/3", "1/3", 0.2093]], "relaxed_in": "r²SCAN", "starting_structure": "a calculated one from the Alexandria database"}, "values": {"sites": {"Ca1": {"Vzz_1e21_V_per_m2": -0.43, "asymmetry": 0.0, "Vzz_axis": "along c", "isotope": "43Ca", "quadrupole_coupling_size_MHz": 0.422, "highest_NQR_line_MHz": 0.091}, "Ca2": {"Vzz_1e21_V_per_m2": -0.78, "asymmetry": 0.0, "Vzz_axis": "along c", "isotope": "43Ca", "quadrupole_coupling_size_MHz": 0.766, "highest_NQR_line_MHz": 0.164}, "P": {"Vzz_1e21_V_per_m2": 13.0, "asymmetry": 0.0}}}, "ground_state": {"method": "r²SCAN", "program": "dft", "energy_above_hull_meV_per_atom": 42, "magnetic_order": "none"}, "notes_on_the_results": {"notes": ["The remaining notes are on the crystal's structure and ground state.", "The crystal lies 42 meV per atom above another structure of this formula, one from the Materials Project in space group P-62m.", "At its size, the gap in r²SCAN is typically 20 to 40% too narrow, by our tests, and can be under half the real one."]}, "run_times": {"this_property": ["r²SCAN single point with electric field gradients (4 atoms, 567 k-points): 5 s on 4 vCPUs (AMD EPYC)."]}}